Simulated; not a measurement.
{"formula": "Cs3Mn2Br7", "space_group": "I4/mmm", "property": "band gap", "method": {"name": "HSE06, without phonons or spin–orbit coupling", "program": "dft"}, "notes": ["Whether the gap is direct is judged in the zone of the magnetic cell, which is twice as large as the crystal's primitive cell and folds its bands.", "Excitations within a partly filled d shell can absorb light far below this gap.", "The remaining notes are on the crystal's structure and ground state.", "r²SCAN+U+rVV10 can choose the wrong magnetic order, or give one to a crystal that really has none."], "structure": {"cell": {"a": 5.381, "c": 28.224}, "sites": [["Cs", "2a", 0, 0, 0], ["Cs", "4e", 0, 0, 0.1817], ["Mn", "4e", 0, 0, 0.4029], ["Br", "2b", 0, 0, 0.5], ["Br", "4e", 0, 0, 0.309], ["Br", "8g", 0, 0.5, 0.0935]], "relaxed_in": "r²SCAN+U+rVV10 (U = 1.7 eV on Mn)", "starting_structure": "a calculated one from the Alexandria database"}, "values": {"band_gap_eV": 4.41, "gap_type": "indirect", "least_direct_gap_eV": 4.62, "sizes_of_the_largest_moments_within_atomic_spheres_μB": {"Mn": 4.52}}, "ground_state": {"method": "r²SCAN+U+rVV10", "program": "dft", "energy_above_hull_meV_per_atom": 14, "band_gap_eV": 3.82, "magnetic_order": "antiferromagnetic"}, "notes_on_the_results": {"on_the_method": {"known_error": "We have no test on such salts of divalent manganese, and in our tests on ten ionic halides without moments, to which it gave 4 to 6 eV, HSE06 was 1.1 to 2.6 eV narrower than the measured band gap."}}, "run_times": {"this_property": ["HSE06 single point with band energies (24 atoms, 9 k-points, bands at 6 k-points, spin-polarised): 38 s on 32 vCPUs (Intel Xeon)."]}}